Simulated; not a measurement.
{"material": "ScRh on AlGaN₂(10-10)", "family": "contacts to nitride semiconductors", "design": {"semiconductor": "AlGaN2", "face": "(10-10)", "contact": "ScRh"}, "name": "ScRh on AlGaN₂(10-10)", "semiconductor": "AlGaN2", "semiconductor_face": "(10-10)", "contact": "ScRh", "contact_structure": "relaxed from COD 2310892", "contact_space_group": "Pm-3m", "spin": "none, so any magnetic order is left out", "terminating_element": null, "segregated_element": null, "method": "Periodic cells of alternating semiconductor and contact, each with two interfaces and its own orientation of the contact, which takes the strain. The learned potential PET-MAD chose each cell's endings and arrangement. Our DFT code then relaxed all but the semiconductor's middle in r²SCAN (PAW, 480 eV). A barrier joins r²SCAN's Fermi level to the bulk's HSE06 band edges through the electrostatic potential in that middle, with spin–orbit coupling in the valence edge. It is the named face's, and the interface energy is the mean of that face's and the opposite one's. The interface energy is against the bulk semiconductor and the strained contact, whose strain energy is the learned potential's, at the chemical potentials given, which are in the middle of any range that is left free, and against the pure element for any added atoms. That with no reservoir has each cell at the potentials that favour it least, of those that the two crystals allow with the difference between the two mixed elements held as given. A relaxation has settled once its forces are under 0.12 eV/Å and the next step promises under 0.03 eV, or once they are under 0.35 eV/Å and two steps have gained under 0.03 eV.", "check_against_measurements": {"summary": "This method failed its comparison with measurements on such contacts. Against published electron barriers of 13 contacts on GaN and AlN, it was 1.16 eV off (root mean square), though studies of n-type and p-type layers differ by more than that among themselves. Within one study, the difference between two contacts was 1.00 eV off, which is worse than the 0.42 eV of predicting none. AlGaN₂, BN, most compounds and interface energies are unchecked. That comparison came before the search was made to favour stoichiometric faces, and a rerun of most of its cases was still worse than predicting none. The calculated gaps of GaN and AlN are 3.15 and 5.61 eV, against a measured 3.43 (Liu et al., MRS Proceedings) and 6.02 (Physical Review B 82, 075208, 2010). So these values are this method's, and aren't known to be a real contact's.", "properties": {}}, "notes": ["with one cell, the barrier is that of the arrangement found, and another search could give a different one", "this face is nonpolar, but the ordered crystal's two sides differ, so the barrier is one side's, and is rough, as the potential's slope in the semiconductor's middle is followed in a straight line to the face", "every interface is clean and at 0 K; the search lets the outer 3 to 4 Å of each crystal mix, which for a reactive metal can take up most or all of the contact, as that may be only 11 Å thick", "the search is short and can miss the lowest arrangement, and the barriers have no image lowering or band bending", "the k-mesh is shifted to leave out the zone's centre, so states at a band's very edge aren't sampled; a negative barrier means that the Fermi level lies in the band, and its size is rough", "VASP supplied the band edges' small steps from the k-mesh to the true extrema, and the spin–orbit shift", "the two mixed elements' chemical potentials differ as the energies of formation of AlN and GaN do, or as nearly as the contact allows", "in choosing the cells, any more or less N than a stoichiometric face has was priced at whichever end of the semiconductor's range of chemical potentials favours it least", "AlGaN₂ is an ordered crystal, which stands for the alloy with equal parts"], "electron_barrier_eV": 1.36, "hole_barrier_eV": 2.82, "hse06_band_gap_eV": 4.18, "interface_energy_J_per_m2": 0.35, "interface_energy_with_no_reservoir_J_per_m2": 1.57, "values_are": "means over the cells", "cells_without_a_result": 0, "barrier_standard_error_eV": 0.27, "barrier_standard_error_is": "from the 0.27 eV by which such a contact's cells usually scatter", "chemical_potentials_against_the_elements_eV": {"Al": -2.6, "Ga": -0.65, "N": -0.65, "Sc": -1.09, "Rh": -1.09}, "cells": [{"contact_face": "(100)", "contact_strains_percent": [5.9, -2.0], "area_angstrom2": 64.1, "formula": "Al34Ga33N72Rh24Sc30", "electron_barrier_eV": 1.36, "hole_barrier_eV": 2.82, "interface_energy_J_per_m2": 0.35, "rough_electron_barrier_at_the_opposite_face_eV": 1.38, "k_mesh": [4, 4, 1], "largest_force_eV_per_angstrom": 0.108, "relaxation_settled": true, "thickest_mixed_layer_angstrom": 1.0, "contact_atoms": 54, "contact_atoms_over_3.6_angstrom_from_the_semiconductors": 30, "structure_from_the_learned_potential": {"lattice_angstrom": [[6.291, 0.0, 0.0], [0.0, 10.195, 0.0], [-1.597, 2.796, 38.186]], "species": ["Sc", "Sc", "Sc", "Sc", "Sc", "Sc", "Rh", "Rh", "Rh", "Rh", "Rh", "Rh", "Sc", "Sc", "Sc", "Sc", "Sc", "N", "N", "Al", "Al", "N", "N", "Sc", "N", "N", "N", "N", "Ga", "Ga", "Ga", "Al", "Al", "N", "Al", "Al", "N", "N", "N", "N", "N", "N", "N", "Ga", "Ga", "Ga", "Ga", "Al", "N", "Al", "N", "Al", "N", "Al", "N", "Ga", "N", "Ga", "N", "Ga", "N", "Ga", "N", "Al", "N", "Al", "N", "Al", "N", "Al", "N", "Ga", "N", "Ga", "N", "Ga", "N", "Ga", "N", "Al", "N", "Al", "N", "Al", "N", "Al", "N", "Ga", "N", "Ga", "N", "Ga", "N", "Ga", "N", "Al", "N", "Al", "N", "Al", "N", "Al", "N", "Ga", "N", "Ga", "N", "Ga", "N", "Ga", "N", "Al", "N", "Al", "N", "Al", "N", "Al", "N", "Ga", "N", "Ga", "N", "Ga", "N", "Ga", "N", "Al", "Al", "Al", "Al", "N", "N", "N", "N", "N", "N", "N", "N", "Ga", "Ga", "Ga", "Ga", "Al", "Al", "Al", "Al", "N", "N", "N", "N", "N", "N", "N", "N", "Ga", "Ga", "Sc", "Sc", "Sc", "Sc", "Sc", "Sc", "Rh", "Rh", "Rh", "Rh", "Rh", "Rh", "Sc", "Sc", "Sc", "Sc", "Sc", "Sc", "Rh", "Rh", "Rh", "Rh", "Rh", "Rh", "Sc", "Sc", "Sc", "Sc", "Sc", "Sc", "Rh", "Rh", "Rh", "Rh", "Rh", "Rh"], "cartesian_positions_angstrom": [[1.589, 3.292, -15.913], [4.734, 3.29, -15.914], [4.735, 6.67, -15.855], [1.585, 10.056, -15.787], [4.732, 10.008, -15.733], [1.589, 6.675, -15.608], [3.152, 1.483, -14.367], [0.012, 1.484, -14.368], [0.052, 8.452, -14.279], [3.116, 8.456, -14.279], [3.184, 4.954, -14.18], [6.266, 4.957, -14.18], [1.578, 3.036, -12.944], [4.723, 3.086, -12.943], [4.721, 6.977, -12.887], [3.17, 0.103, -11.799], [6.264, 0.102, -11.8], [3.288, 8.209, -11.75], [6.151, 8.208, -11.751], [3.114, 5.014, -11.362], [0.034, 5.015, -11.364], [-0.002, 3.103, -11.302], [3.145, 3.103, -11.302], [1.575, 7.68, -10.736], [4.718, 5.714, -10.541], [1.57, 0.503, -10.5], [1.573, 5.579, -10.471], [4.716, 0.563, -10.464], [4.72, 7.784, -10.437], [4.716, 2.464, -10.272], [1.57, 2.435, -10.272], [1.573, 10.159, -8.654], [4.719, 10.204, -8.64], [1.573, 8.285, -8.691], [4.719, 5.134, -8.64], [1.573, 5.101, -8.625], [4.718, 8.311, -8.641], [4.718, 3.237, -8.569], [1.572, 3.199, -8.562], [6.289, 5.682, -7.742], [3.147, 5.681, -7.742], [0.003, 0.575, -7.734], [3.142, 0.575, -7.735], [0.027, 7.645, -7.728], [3.119, 7.644, -7.728], [3.147, 2.534, -7.66], [6.288, 2.534, -7.66], [3.145, 0.002, -5.897], [3.146, 8.304, -5.924], [3.148, 5.115, -5.896], [3.146, 3.222, -5.89], [0.001, 0.002, -5.897], [-0.001, 8.304, -5.924], [-0.002, 5.115, -5.896], [-0.001, 3.222, -5.89], [1.573, 7.647, -4.994], [1.573, 5.681, -4.994], [1.573, 2.55, -4.994], [1.573, 0.584, -4.994], [4.718, 7.647, -4.994], [4.718, 5.681, -4.994], [4.718, 2.55, -4.994], [4.718, 0.584, -4.994], [4.718, 0.012, -3.178], [4.718, 8.314, -3.178], [4.718, 5.109, -3.178], [4.718, 3.217, -3.178], [1.573, 0.012, -3.178], [1.573, 8.314, -3.178], [1.573, 5.109, -3.178], [1.573, 3.217, -3.178], [3.145, 7.647, -2.27], [3.145, 5.681, -2.27], [3.145, 2.55, -2.27], [3.145, 0.584, -2.27], [0.0, 7.647, -2.27], [0.0, 5.681, -2.27], [0.0, 2.55, -2.27], [0.0, 0.584, -2.27], [0.0, 0.012, -0.454], [0.0, 8.314, -0.454], [0.0, 5.109, -0.454], [0.0, 3.217, -0.454], [3.145, 0.012, -0.454], [3.145, 8.314, -0.454], [3.145, 5.109, -0.454], [3.145, 3.217, -0.454], [4.718, 7.647, 0.454], [4.718, 5.681, 0.454], [4.718, 2.55, 0.454], [4.718, 0.584, 0.454], [1.573, 7.647, 0.454], [1.573, 5.681, 0.454], [1.573, 2.55, 0.454], [1.573, 0.584, 0.454], [1.573, 0.012, 2.27], [1.573, 8.314, 2.27], [1.573, 5.109, 2.27], [1.573, 3.217, 2.27], [4.718, 0.012, 2.27], [4.718, 8.314, 2.27], [4.718, 5.109, 2.27], [4.718, 3.217, 2.27], [0.0, 7.647, 3.178], [0.0, 5.681, 3.178], [0.0, 2.55, 3.178], [0.0, 0.584, 3.178], [3.145, 7.647, 3.178], [3.145, 5.681, 3.178], [3.145, 2.55, 3.178], [3.145, 0.584, 3.178], [3.145, 0.012, 4.994], [3.145, 8.314, 4.994], [3.145, 5.109, 4.994], [3.145, 3.217, 4.994], [0.0, 0.012, 4.994], [0.0, 8.314, 4.994], [0.0, 5.109, 4.994], [0.0, 3.217, 4.994], [1.573, 7.652, 5.899], [1.572, 5.687, 5.902], [1.573, 2.556, 5.904], [1.572, 0.59, 5.899], [4.718, 7.652, 5.899], [4.718, 5.687, 5.902], [4.718, 2.556, 5.904], [4.718, 0.59, 5.899], [4.719, 10.209, 7.679], [1.573, 10.209, 7.679], [4.719, 5.105, 7.683], [1.573, 5.105, 7.683], [1.573, 8.315, 7.747], [4.718, 8.315, 7.747], [4.718, 3.214, 7.753], [1.572, 3.214, 7.753], [6.291, 0.601, 8.582], [3.146, 0.602, 8.581], [3.145, 5.681, 8.594], [6.291, 5.681, 8.594], [3.146, 7.647, 8.646], [6.291, 7.647, 8.646], [6.291, 2.566, 8.678], [3.146, 2.566, 8.677], [6.293, 10.224, 10.333], [3.147, 10.224, 10.331], [0.001, 5.051, 10.338], [3.146, 5.051, 10.338], [3.146, 8.322, 10.507], [6.292, 8.322, 10.507], [6.291, 3.182, 10.563], [3.146, 3.182, 10.563], [1.572, 5.651, 11.326], [4.718, 5.651, 11.326], [1.574, 0.464, 11.406], [4.719, 0.464, 11.406], [4.72, 7.688, 11.484], [1.574, 7.688, 11.484], [4.719, 2.605, 11.789], [1.574, 2.605, 11.789], [6.292, 9.838, 12.989], [3.147, 9.84, 12.984], [6.297, 5.719, 13.029], [3.152, 5.72, 13.029], [4.715, 7.812, 14.248], [1.569, 7.813, 14.248], [1.57, 4.18, 14.499], [4.714, 4.18, 14.499], [4.712, 1.073, 14.568], [1.567, 1.073, 14.568], [3.143, 2.666, 16.061], [6.288, 2.667, 16.055], [6.288, 9.465, 16.058], [3.142, 9.463, 16.038], [6.29, 6.061, 16.015], [3.144, 6.063, 16.016], [4.709, 4.383, 17.621], [4.712, 0.948, 17.694], [4.713, 7.759, 17.57], [1.566, 4.383, 17.62], [1.564, 0.948, 17.694], [1.564, 7.759, 17.57], [3.138, 2.66, 19.244], [3.139, 9.466, 19.2], [3.138, 6.064, 19.166], [6.284, 2.667, 19.225], [6.285, 9.47, 19.264], [6.284, 6.059, 19.165], [4.71, 4.376, 20.738], [4.718, 0.948, 20.827], [4.714, 7.776, 20.754], [1.56, 4.376, 20.738], [1.552, 0.948, 20.828], [1.558, 7.776, 20.754]]}, "structure_relaxed_in_r2scan": {"lattice_angstrom": [[6.291, 0.0, 0.0], [0.0, 10.195, 0.0], [-1.582, 2.785, 38.093]], "species": ["Sc", "Sc", "Sc", "Sc", "Sc", "Sc", "Rh", "Rh", "Rh", "Rh", "Rh", "Rh", "Sc", "Sc", "Sc", "Sc", "Sc", "N", "N", "Al", "Al", "N", "N", "Sc", "N", "N", "N", "N", "Ga", "Ga", "Ga", "Al", "Al", "N", "Al", "Al", "N", "N", "N", "N", "N", "N", "N", "Ga", "Ga", "Ga", "Ga", "Al", "N", "Al", "N", "Al", "N", "Al", "N", "Ga", "N", "Ga", "N", "Ga", "N", "Ga", "N", "Al", "N", "Al", "N", "Al", "N", "Al", "N", "Ga", "N", "Ga", "N", "Ga", "N", "Ga", "N", "Al", "N", "Al", "N", "Al", "N", "Al", "N", "Ga", "N", "Ga", "N", "Ga", "N", "Ga", "N", "Al", "N", "Al", "N", "Al", "N", "Al", "N", "Ga", "N", "Ga", "N", "Ga", "N", "Ga", "N", "Al", "N", "Al", "N", "Al", "N", "Al", "N", "Ga", "N", "Ga", "N", "Ga", "N", "Ga", "N", "Al", "Al", "Al", "Al", "N", "N", "N", "N", "N", "N", "N", "N", "Ga", "Ga", "Ga", "Ga", "Al", "Al", "Al", "Al", "N", "N", "N", "N", "N", "N", "N", "N", "Ga", "Ga", "Sc", "Sc", "Sc", "Sc", "Sc", "Sc", "Rh", "Rh", "Rh", "Rh", "Rh", "Rh", "Sc", "Sc", "Sc", "Sc", "Sc", "Sc", "Rh", "Rh", "Rh", "Rh", "Rh", "Rh", "Sc", "Sc", "Sc", "Sc", "Sc", "Sc", "Rh", "Rh", "Rh", "Rh", "Rh", "Rh"], "cartesian_positions_angstrom": [[1.577, 3.285, -15.87], [4.722, 3.292, -15.862], [4.722, 6.663, -15.82], [1.577, 10.048, -15.655], [4.722, 9.987, -15.585], [1.577, 6.665, -15.529], [3.15, 1.525, -14.313], [0.004, 1.525, -14.313], [0.057, 8.399, -14.204], [3.096, 8.4, -14.204], [3.17, 4.98, -14.157], [6.273, 4.98, -14.157], [1.575, 3.071, -12.913], [4.721, 3.126, -12.911], [4.721, 6.915, -12.877], [3.172, 0.146, -11.808], [6.266, 0.146, -11.808], [3.287, 8.246, -11.753], [6.153, 8.246, -11.753], [3.109, 5.041, -11.381], [0.04, 5.041, -11.381], [0.002, 3.121, -11.251], [3.146, 3.121, -11.251], [1.574, 7.705, -10.774], [4.72, 5.736, -10.515], [1.574, 0.506, -10.48], [1.574, 5.608, -10.454], [4.719, 0.565, -10.444], [4.72, 7.819, -10.464], [4.719, 2.47, -10.27], [1.574, 2.442, -10.271], [1.573, 10.162, -8.666], [4.719, 10.209, -8.648], [1.573, 8.289, -8.684], [4.719, 5.141, -8.66], [1.574, 5.11, -8.638], [4.719, 8.32, -8.641], [4.719, 3.239, -8.546], [1.573, 3.206, -8.541], [6.289, 5.687, -7.729], [3.149, 5.687, -7.729], [0.004, 0.58, -7.723], [3.143, 0.58, -7.723], [0.026, 7.646, -7.747], [3.121, 7.646, -7.747], [3.148, 2.538, -7.666], [6.29, 2.538, -7.666], [3.144, 0.002, -5.91], [3.146, 8.302, -5.915], [3.148, 5.116, -5.909], [3.146, 3.221, -5.874], [0.001, 0.002, -5.91], [-0.001, 8.302, -5.915], [-0.002, 5.116, -5.909], [-0.0, 3.221, -5.874], [1.573, 7.647, -4.994], [1.573, 5.681, -4.994], [1.573, 2.55, -4.994], [1.573, 0.584, -4.994], [4.718, 7.647, -4.994], [4.718, 5.681, -4.994], [4.718, 2.55, -4.994], [4.718, 0.584, -4.994], [4.718, 0.012, -3.178], [4.718, 8.314, -3.178], [4.718, 5.109, -3.178], [4.718, 3.217, -3.178], [1.573, 0.012, -3.178], [1.573, 8.314, -3.178], [1.573, 5.109, -3.178], [1.573, 3.217, -3.178], [3.145, 7.647, -2.27], [3.145, 5.681, -2.27], [3.145, 2.55, -2.27], [3.145, 0.584, -2.27], [0.0, 7.647, -2.27], [0.0, 5.681, -2.27], [0.0, 2.55, -2.27], [0.0, 0.584, -2.27], [0.0, 0.012, -0.454], [0.0, 8.314, -0.454], [0.0, 5.109, -0.454], [0.0, 3.217, -0.454], [3.145, 0.012, -0.454], [3.145, 8.314, -0.454], [3.145, 5.109, -0.454], [3.145, 3.217, -0.454], [4.718, 7.647, 0.454], [4.718, 5.681, 0.454], [4.718, 2.55, 0.454], [4.718, 0.584, 0.454], [1.573, 7.647, 0.454], [1.573, 5.681, 0.454], [1.573, 2.55, 0.454], [1.573, 0.584, 0.454], [1.573, 0.012, 2.27], [1.573, 8.314, 2.27], [1.573, 5.109, 2.27], [1.573, 3.217, 2.27], [4.718, 0.012, 2.27], [4.718, 8.314, 2.27], [4.718, 5.109, 2.27], [4.718, 3.217, 2.27], [0.0, 7.647, 3.178], [0.0, 5.681, 3.178], [0.0, 2.55, 3.178], [0.0, 0.584, 3.178], [3.145, 7.647, 3.178], [3.145, 5.681, 3.178], [3.145, 2.55, 3.178], [3.145, 0.584, 3.178], [3.145, 0.012, 4.994], [3.145, 8.314, 4.994], [3.145, 5.109, 4.994], [3.145, 3.217, 4.994], [0.0, 0.012, 4.994], [0.0, 8.314, 4.994], [0.0, 5.109, 4.994], [0.0, 3.217, 4.994], [1.573, 7.653, 5.916], [1.573, 5.69, 5.886], [1.573, 2.556, 5.921], [1.573, 0.592, 5.884], [4.718, 7.653, 5.916], [4.718, 5.69, 5.886], [4.718, 2.556, 5.921], [4.718, 0.592, 5.884], [4.718, 10.215, 7.687], [1.572, 10.215, 7.687], [4.718, 5.114, 7.689], [1.572, 5.114, 7.689], [1.572, 8.318, 7.742], [4.718, 8.318, 7.742], [4.718, 3.222, 7.748], [1.572, 3.222, 7.748], [6.291, 0.614, 8.558], [3.145, 0.614, 8.557], [3.145, 5.694, 8.571], [6.29, 5.694, 8.571], [3.145, 7.658, 8.68], [6.29, 7.658, 8.68], [6.291, 2.57, 8.697], [3.145, 2.57, 8.696], [6.29, 10.249, 10.33], [3.145, 10.249, 10.328], [-0.0, 5.074, 10.334], [3.145, 5.074, 10.335], [3.144, 8.344, 10.502], [6.29, 8.344, 10.501], [6.29, 3.198, 10.542], [3.145, 3.198, 10.542], [1.572, 5.68, 11.278], [4.718, 5.68, 11.278], [1.573, 0.522, 11.332], [4.717, 0.522, 11.332], [4.717, 7.726, 11.526], [1.571, 7.726, 11.526], [4.718, 2.622, 11.787], [1.572, 2.622, 11.787], [6.288, 9.854, 12.978], [3.142, 9.856, 12.969], [6.289, 5.74, 12.998], [3.143, 5.743, 12.999], [4.716, 7.821, 14.221], [1.568, 7.821, 14.221], [1.571, 4.24, 14.48], [4.713, 4.24, 14.48], [4.713, 0.963, 14.629], [1.569, 0.963, 14.629], [3.141, 2.657, 15.992], [6.287, 2.662, 15.979], [6.287, 9.429, 16.074], [3.141, 9.418, 16.043], [6.287, 6.044, 15.997], [3.141, 6.043, 16.001], [4.712, 4.342, 17.601], [4.716, 0.958, 17.684], [4.716, 7.732, 17.568], [1.57, 4.342, 17.601], [1.566, 0.958, 17.684], [1.566, 7.732, 17.568], [3.14, 2.644, 19.24], [3.14, 9.457, 19.175], [3.14, 6.034, 19.139], [6.286, 2.658, 19.212], [6.286, 9.466, 19.263], [6.286, 6.029, 19.133], [4.712, 4.345, 20.723], [4.725, 0.951, 20.826], [4.722, 7.755, 20.723], [1.568, 4.345, 20.723], [1.555, 0.952, 20.826], [1.558, 7.755, 20.723]]}}], "notes_on_the_results": {"notes": ["the search could add or remove atoms at the chemical potentials given, as if from a reservoir, and the interface energy includes what that gained; had the two crystals been their only source, with pure elements left over or the alloy's proportions shifted, the same cells would give 1.57 J/m², or less if those elements reacted in turn"]}, "run_times": ["structure search with the learned potential PET-MAD (193 atoms): 1,110 s on 16 vCPUs (AMD EPYC).", "r²SCAN relaxation in our DFT code (193 atoms): 218 s on 16 vCPUs (AMD EPYC).", "r²SCAN single point in our DFT code (193 atoms): 1,048 s on 16 vCPUs (AMD EPYC)."]}